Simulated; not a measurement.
{"formula": "NbPtAu", "space_group": "Cmcm", "property": "orbital make-up of the electronic states", "method": {"name": "r²SCAN, with Löwdin's projections of the states", "program": "our DFT code", "known_error": "In our tests on 61 crystals, our DFT code and VASP agreed within 0.05 eV on a centre and 1 point on a share nine times in ten, but another choice of orbitals often changes a share by 10 to 60% of itself, and typically moves a centre by 0.1 eV, or by 0.3 for an early metal's d and 0.7 for a metal's p."}, "notes": ["Our DFT code projects the states on free atoms' orbitals, made orthogonal by Löwdin's method, and our own script averages over energy, so counts and shares are approximate.", "A shell's centre is the mean energy of the middle 80% of its filled states, over all its element's atoms, and its marks are the means around their 10% and 90% points. Its count includes its share of the bonds, so a formally empty shell has one too.", "Energies are from the Fermi level, and states are counted down to −12 eV, or −17 for Nb 4d. A shell may have gaps between its marks, so its centre is a mean and needn't be a level. Weight in a distant band can pull a mark far out, and the centre too.", "Densities of states are of both spins, and are converged to about 5%, except beside narrow peaks and in dips. Those at the Fermi level are averaged over about 0.1 eV, so beside a steep edge they take in its tail.", "The rest of the states lies in shells that aren't named, such as most elements' outer s, or in no orbital, as between the atoms. Most metals' empty p shells aren't projected on, so their neighbours' counts and shares take in part of that weight.", "These states are calculated without spin–orbit coupling, which would split Au 5d and Pt 5d."], "structure": {"cell": {"a": 2.833, "b": 15.415, "c": 4.593}, "sites": [["Nb", "4c", 0, 0.0548, 0.25], ["Pt", "4c", 0, 0.3953, 0.25], ["Au", "4c", 0, 0.7184, 0.25]], "relaxed_in": "r²SCAN", "starting_structure": "a calculated one from the Alexandria database"}, "values": {"filled_shells": {"Nb 4d": {"electrons_per_atom": 4.2, "centre_eV": -2.62, "lower_mark_eV": -5.8, "upper_mark_eV": -0.3}, "Pt 5d": {"electrons_per_atom": 8.9, "centre_eV": -3.9, "lower_mark_eV": -5.8, "upper_mark_eV": -1.9}, "Au 5d": {"electrons_per_atom": 9.7, "centre_eV": -4.7, "lower_mark_eV": -6.6, "upper_mark_eV": -2.5}}, "states_at_the_fermi_level_per_eV_per_atom": 0.6, "mean_states_per_eV_per_atom_in_ranges_from_the_fermi_level": {"−1.5 to 0 eV": 0.66, "−0.3 to 0 eV": 0.77, "0 to 0.3 eV": 0.55, "0 to 1.5 eV": 0.62}, "shares_at_the_fermi_level_percent": {"Nb 4d": 54, "Pt 5d": 21, "Au 5d": 5, "the rest": 20}, "states_at_the_fermi_level_per_eV_per_atom_of_its_element": {"Nb 4d": 0.96, "Pt 5d": 0.38, "Au 5d": 0.097}}, "ground_state": {"method": "r²SCAN", "program": "our DFT code", "energy_above_hull_meV_per_atom": 96, "magnetic_order": "none"}, "notes_on_the_results": {"notes": ["Within 1.5 eV of the Fermi level the density of states, per eV and atom and averaged over about 0.1 eV, is highest (0.83) at −0.20 eV. Within 1.5 eV of the Fermi level it is lowest (0.54) at +0.20 eV.", "The remaining notes are on the crystal's structure and ground state.", "The crystal lies 96 meV per atom above another structure of this formula, one from our own calculations in space group C2/m."]}, "run_times": {"this_property": ["Our DFT code, r²SCAN single point with density of states (6 atoms, 1,352 k-points, 7,406-point k-mesh for the density of states): 63 s on 16 vCPUs (Intel Xeon)."]}}